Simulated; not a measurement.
{"formula": "Ba3Mg4Pd4", "space_group": "Immm", "property": "electric field gradients and quadrupole couplings", "method": {"name": "r²SCAN", "program": "our DFT code", "known_error": "In our tests on 74 crystals, 83 quadrupole couplings of various elements lay typically 10% from the measured ones, and within 25% four times in five, though small ones can be far off."}, "notes": ["The gradients are for atoms at rest. Vzz is the tensor's principal value of largest size. A coupling is the size of eQVzz/h, for the isotope's tabulated quadrupole moment Q (Stone, IAEA, INDC(NDS)-0833, 2021). A site's number counts its element's sites in the structure's order."], "caution": "Some of these results are doubtful; see the notes after them.", "structure": {"cell": {"a": 4.476, "b": 8.202, "c": 15.194}, "sites": [["Ba", "2a", 0, 0, 0], ["Ba", "4j", 0.5, 0, 0.3821], ["Mg", "8l", 0, 0.3104, 0.3219], ["Pd", "4h", 0, 0.1897, 0.5], ["Pd", "4i", 0, 0, 0.2206]], "relaxed_in": "r²SCAN", "starting_structure": "a calculated one from the Alexandria database"}, "values": {"sites": {"Ba1": {"Vzz_1e21_V_per_m2": 0.58, "asymmetry": 0.35, "isotope": "137Ba", "quadrupole_coupling_size_MHz": 3.28, "highest_NQR_line_MHz": 1.67}, "Ba2": {"Vzz_1e21_V_per_m2": -8.5, "asymmetry": 0.08, "isotope": "137Ba", "quadrupole_coupling_size_MHz": 48.5, "highest_NQR_line_MHz": 24.3}, "Mg": {"Vzz_1e21_V_per_m2": 0.4, "asymmetry": 0.86, "Vzz_axis": "at 74° to its shortest bond (to Pd)", "isotope": "25Mg", "quadrupole_coupling_size_MHz": 1.91, "highest_NQR_line_MHz": 0.516}, "Pd1": {"Vzz_1e21_V_per_m2": 7.14, "asymmetry": 0.23, "isotope": "105Pd", "quadrupole_coupling_size_MHz": 114, "highest_NQR_line_MHz": 33.8}, "Pd2": {"Vzz_1e21_V_per_m2": 7.75, "asymmetry": 0.73, "isotope": "105Pd", "quadrupole_coupling_size_MHz": 124, "highest_NQR_line_MHz": 34.2}}}, "ground_state": {"method": "r²SCAN", "program": "our DFT code", "energy_above_hull_meV_per_atom": 44, "magnetic_order": "none"}, "notes_on_the_results": {"notes": ["The gradient at Pd1 and Pd2 is what is left of large parts that cancel. In our repeats of gradients over 0.3 × 10²¹ V/m² that passed our other checks, our DFT code's and VASP's sizes differed by over a quarter at 3 of 36 sites of Pd and 12 of 55 of Pt.", "At Ba1, Ba2, Pd1 and Pd2, a coarser mesh of k-points may change the gradient by up to a quarter, or by 0.04 × 10²¹ V/m² where it is small.", "Where the asymmetry is near 1, Vzz's sign and axis say little."]}, "run_times": {"this_property": ["Our DFT code, r²SCAN single point with electric field gradients, 2 runs (11 atoms): 10 s (384 k-points) and 16 s (768 k-points) on 16 vCPUs (AMD EPYC)."]}}